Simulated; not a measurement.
{"material": "amorphous SiO₂/largely crystalline HfO₂ with an oxide layer of 50% Gd and 50% La, at 10.9×10¹⁴ cations/cm²", "family": "thinner and thicker dipole layers between amorphous silica and largely crystalline hafnia", "design": {"dopant": "Gd", "codopant": "La", "share": 50, "cations": 12}, "added_cations_1e14_per_cm2": {"Gd": 5.44, "La": 5.44}, "method": "Learned potentials made this structure. NEP89 quenched the two films, and PET-MAD relaxed them, and then, with every mass set to 25 u, melted the middle of the stack at 5000 K, held it at 3200 K for 4.5 ps, cooled it to 1400 K in 9 ps and then to 100 K, and relaxed it. r²SCAN in VASP at 420 eV (PAW, Γ point, dipole correction) then relaxed it for up to 12 steps, towards 0.12 eV/Å. Atoms tagged 0 stayed where the potentials put them, and those tagged 2 moved as one body. A threshold shift is the vacuum step of a blank, which is the same stack with a layer of HfO₂, less this stack's. The learned potential is poor for open 4f shells, so it melted Y in place of Gd, and only the DFT relaxation tells the two apart. There Gd is trivalent, with its 4f electrons held in the core, so their levels are left out of the gap. Our DFT code has no PAW file of Eu, Gd or Yb with 4f in the core, so VASP calculated these cells. The undoped ones are our DFT code's. The blank's layer has as many cations as this one. What HSE06 adds to the blank is taken from a blank with eight. No cell was tested for whether bonds still join the silica to the hafnia.", "check_against_measurements": "At this dose the method failed its check. With La, Al and Y, mean shifts from the blank were 0.37 V off, where predicting no shift gives 0.29, though the three came out in the measured order. From the stack with no layer, which wasn't the check's zero, they were 0.20 V off. The measured values were interpolated or scaled from other doses, and the other elements and quantities are unchecked at this one. Measured with Gd alone, in other stacks: about −0.35 V from a cap of unknown dose, though +0.11 V without the gate's silicon overlayer (Caraveo-Frescas et al., Applied Physics Letters, 2012). Measured with La alone, in other stacks: −55 mV for each 10¹⁴/cm² (Suarez-Segovia et al., IEEE Electron Device Letters), and −0.35 V from a cap of unknown dose (Sato et al., VLSI Symposium 2008).", "limits": "There is no silicon channel, gate metal or fixed charge, and the layer was put at the interface by hand. The potentials have no explicit long-range electrostatics. PET-MAD's energies favour large dipoles more than r²SCAN's do, so it probably exaggerates differences between layers. The slab's free faces can set its gap. The melt's height is fixed by an assumed volume for each oxide, which the added thickness mostly repeats.", "note": "This is one small glass. Its step scatters from glass to glass by 0.6 to 1.2 V, depending on the layer, so only the mean of many is a prediction. A state's shares are of its weight inside VASP's PAW spheres, and another division would give other shares.", "zero_of_the_shifts": "The blank only adds HfO₂ to HfO₂, which should shift nothing, yet its vacuum step lies 0.41 ± 0.05 V from that of the stack with no layer, for an unknown cause. So the zero of these shifts is unsure by about that much, and those from the blank were mostly more negative than the measured ones.", "threshold_shift_of_all_cells_V": {"mean": -0.717, "standard_error": 0.077, "cells": 127, "mean_from_the_stack_with_no_layer": -0.307}, "r2SCAN": {"vacuum_step_hafnia_less_silica_eV": -1.082, "slab_gap_eV": 3.997, "highest_filled_state_shares": {"Si": 0.0, "O": 0.89, "Hf": 0.04, "La": 0.05, "Gd": 0.03}, "lowest_empty_state_shares": {"Si": 0.0, "O": 0.14, "Hf": 0.85, "La": 0.0, "Gd": 0.0}, "threshold_shift_V": -0.267, "largest_force_left_eV_per_angstrom": 0.163, "dopants": {"Gd": {"effective_coordination_number": 5.18, "oxygen_bond_angstrom": 2.257, "share_of_its_oxygens_on_Si": 0.36, "share_of_its_oxygens_on_Hf": 0.6}, "La": {"effective_coordination_number": 5.44, "oxygen_bond_angstrom": 2.416, "share_of_its_oxygens_on_Si": 0.55, "share_of_its_oxygens_on_Hf": 0.45}}, "Si_O_Si_bridges": 41, "oxygens_on_one_Si": 14, "O_O_bonds": 0}, "structure_from_the_learned_potentials": {"cell_angstrom": [10.5, 10.5, 31.0], "elements": "Si O Si Si Si O O O O Si O O Si O O O O O Si O O Si O O Si Si O Si O Si O O O O Si O O Si O Si O O O Si Si O Si Si Si O Si O O O Si O O O O O O O O Si O O O O O Si O O O Hf Hf Hf Hf Hf Hf O Hf O Hf O O O O O Hf Hf O O O O Hf O O O Hf O O O O O Hf O O O O Hf Hf Hf Hf O O O O O O O O Hf O Hf O O O Hf O O O O Hf O O O O Hf O Hf O O Hf O O O O O O La La Gd O O O O Gd O O O La La O O O O Gd Gd La La O Gd O Gd", "tags": "111101100011101111100011001001100010010001111001001111000110010000110111121221211111212122211222211112121211212212112211112112211122112222221222111111111111111111111111111111", "positions_angstrom": [[1.188, 1.028, 13.197], [7.727, 1.106, 12.255], [2.761, 9.202, 11.541], [0.92, 7.274, 9.772], [8.864, 7.868, 6.434], [10.434, 1.536, 12.191], [1.039, 5.681, 9.978], [5.533, 2.681, 6.771], [7.373, 4.471, 6.131], [2.384, 2.802, 8.987], [5.115, 1.46, 13.0], [9.36, 4.114, 10.404], [5.405, 4.508, 11.875], [10.433, 10.126, 8.662], [3.636, 9.788, 10.216], [8.924, 1.026, 10.0], [9.832, 7.586, 9.999], [3.336, 1.81, 9.832], [8.285, 7.508, 9.507], [9.747, 3.645, 5.482], [7.304, 3.575, 8.575], [9.928, 2.061, 5.862], [6.066, 5.782, 12.613], [1.844, 10.231, 12.373], [4.35, 5.27, 8.891], [6.373, 3.944, 7.281], [1.608, 8.116, 11.005], [0.784, 9.171, 7.65], [3.167, 4.187, 8.772], [3.995, 2.549, 13.635], [1.005, 4.117, 12.112], [6.188, 0.344, 5.752], [8.029, 0.079, 7.598], [1.421, 7.861, 8.335], [0.484, 4.286, 10.608], [2.064, 2.247, 7.523], [4.922, 0.519, 8.105], [0.667, 5.055, 13.42], [10.311, 8.581, 6.513], [8.949, 4.845, 6.264], [3.718, 6.763, 8.97], [2.477, 2.008, 13.396], [0.518, 0.648, 14.598], [8.477, 4.584, 9.125], [4.403, 0.63, 9.636], [1.906, 10.106, 6.966], [2.13, 1.106, 6.39], [9.198, 0.624, 11.573], [5.07, 1.144, 6.605], [5.334, 5.141, 7.622], [6.242, 1.66, 11.863], [3.866, 8.378, 12.32], [5.73, 0.938, 10.514], [7.757, 5.946, 9.629], [7.746, 10.481, 5.992], [3.649, 1.097, 5.806], [9.071, 6.394, 5.758], [5.096, 5.006, 10.35], [0.092, 4.103, 14.612], [9.815, 1.931, 7.491], [0.899, 1.515, 5.391], [6.525, 3.291, 11.761], [9.45, 4.824, 7.821], [9.256, 0.728, 8.43], [8.181, 7.773, 7.919], [7.981, 8.925, 5.552], [5.637, 4.875, 17.534], [1.056, 8.427, 14.919], [8.751, 1.072, 5.275], [8.998, 7.692, 16.206], [7.267, 8.411, 10.313], [1.031, 3.025, 9.777], [3.392, 0.878, 20.054], [6.968, 9.157, 25.296], [8.438, 2.52, 19.778], [8.718, 6.572, 24.197], [5.216, 1.321, 24.195], [1.794, 2.302, 20.298], [5.216, 6.57, 24.198], [9.505, 9.179, 16.685], [7.03, 10.384, 21.668], [8.62, 1.178, 22.117], [5.163, 9.185, 16.365], [8.961, 4.101, 21.008], [1.715, 10.452, 25.666], [5.166, 1.067, 22.038], [10.471, 5.164, 23.718], [3.552, 6.234, 19.498], [10.467, 9.159, 25.297], [1.716, 6.571, 24.202], [10.463, 10.413, 23.713], [7.419, 7.615, 16.789], [0.664, 9.163, 20.287], [3.465, 10.408, 23.711], [10.467, 3.907, 25.299], [6.968, 2.434, 23.907], [1.714, 2.757, 25.722], [6.544, 3.504, 20.58], [7.373, 5.668, 17.684], [6.61, 0.158, 16.606], [3.414, 9.912, 16.107], [8.718, 8.008, 25.724], [7.413, 5.028, 15.524], [5.216, 10.449, 25.668], [5.088, 7.574, 19.988], [10.468, 7.69, 23.907], [8.699, 1.452, 18.107], [8.373, 4.045, 18.31], [8.715, 10.45, 25.671], [3.575, 10.161, 21.599], [8.718, 1.322, 24.196], [3.467, 9.157, 25.295], [1.674, 7.622, 19.525], [1.716, 8.011, 25.725], [1.652, 2.983, 18.455], [6.882, 6.382, 19.67], [6.969, 10.407, 23.711], [3.466, 7.683, 23.909], [5.32, 6.218, 21.87], [0.453, 6.041, 19.676], [10.347, 1.58, 20.246], [5.115, 2.11, 20.076], [10.466, 2.441, 23.904], [10.283, 10.461, 21.477], [5.469, 8.694, 18.409], [6.968, 7.684, 23.908], [8.714, 5.199, 25.668], [10.48, 5.367, 21.497], [8.543, 9.445, 20.82], [8.736, 6.408, 22.089], [5.217, 2.757, 25.721], [3.463, 5.156, 23.715], [7.177, 5.278, 21.412], [3.654, 3.479, 20.314], [6.964, 5.158, 23.713], [3.466, 2.434, 23.908], [5.215, 5.198, 25.671], [3.465, 3.906, 25.298], [8.718, 2.758, 25.724], [1.714, 1.323, 24.193], [1.74, 0.79, 22.012], [5.217, 8.008, 25.722], [6.967, 3.905, 25.296], [1.716, 5.2, 25.678], [1.365, 3.844, 21.477], [7.94, 2.169, 14.828], [1.81, 8.129, 17.662], [8.764, 7.778, 14.588], [3.253, 8.465, 20.62], [8.075, 10.385, 14.626], [8.379, 3.976, 13.663], [0.059, 7.962, 13.113], [6.231, 9.056, 14.552], [1.772, 6.143, 13.77], [9.563, 6.352, 16.902], [1.637, 6.517, 22.082], [6.435, 6.89, 14.59], [4.862, 2.358, 18.183], [9.845, 5.88, 12.867], [2.143, 5.187, 16.789], [6.385, 2.638, 16.491], [5.214, 7.583, 10.674], [9.374, 9.678, 12.242], [6.895, 0.991, 19.951], [5.522, 9.072, 21.347], [4.46, 2.892, 15.11], [1.27, 9.943, 16.344], [3.28, 5.204, 21.535], [7.919, 9.837, 18.399], [0.141, 4.208, 17.073], [4.135, 3.859, 12.614], [2.519, 7.001, 15.712], [4.688, 7.251, 15.788], [3.597, 4.306, 18.102]]}, "structure_after_r2SCAN": {"cell_angstrom": [10.5, 10.5, 31.0], "elements": "Si O Si Si Si O O O O Si O O Si O O O O O Si O O Si O O Si Si O Si O Si O O O O Si O O Si O Si O O O Si Si O Si Si Si O Si O O O Si O O O O O O O O Si O O O O O Si O O O Hf Hf Hf Hf Hf Hf O Hf O Hf O O O O O Hf Hf O O O O Hf O O O Hf O O O O O Hf O O O O Hf Hf Hf Hf O O O O O O O O Hf O Hf O O O Hf O O O O Hf O O O O Hf O Hf O O Hf O O O O O O La La Gd O O O O Gd O O O La La O O O O Gd Gd La La O Gd O Gd", "tags": "111101100011101111100011001001100010010001111001001111000110010000110111121221211111212122211222211112121211212212112211112112211122112222221222111111111111111111111111111111", "positions_angstrom": [[1.108, 1.152, 13.062], [7.692, 1.253, 12.197], [2.711, 9.251, 11.534], [0.902, 7.29, 9.768], [8.864, 7.868, 6.434], [10.421, 1.667, 12.002], [1.009, 5.699, 9.95], [5.533, 2.681, 6.771], [7.373, 4.471, 6.131], [2.384, 2.802, 8.987], [5.056, 1.589, 12.988], [9.358, 4.099, 10.402], [5.354, 4.571, 11.834], [10.433, 10.126, 8.662], [3.606, 9.806, 10.202], [8.856, 1.12, 9.932], [9.817, 7.627, 9.999], [3.325, 1.809, 9.832], [8.272, 7.503, 9.509], [9.747, 3.645, 5.482], [7.304, 3.575, 8.575], [9.928, 2.061, 5.862], [6.029, 5.835, 12.569], [1.756, 10.289, 12.314], [4.35, 5.27, 8.891], [6.373, 3.944, 7.281], [1.593, 8.154, 10.974], [0.784, 9.171, 7.65], [3.167, 4.187, 8.772], [3.9, 2.672, 13.58], [0.982, 4.243, 12.129], [6.188, 0.344, 5.752], [8.029, 0.079, 7.598], [1.421, 7.861, 8.335], [0.478, 4.308, 10.614], [2.064, 2.247, 7.523], [4.922, 0.519, 8.105], [0.574, 5.252, 13.36], [10.311, 8.581, 6.513], [8.949, 4.845, 6.264], [3.718, 6.763, 8.97], [2.414, 2.088, 13.271], [0.334, 0.883, 14.435], [8.48, 4.575, 9.127], [4.392, 0.636, 9.632], [1.906, 10.106, 6.966], [2.13, 1.106, 6.39], [9.138, 0.774, 11.494], [5.07, 1.144, 6.605], [5.334, 5.141, 7.622], [6.186, 1.749, 11.85], [3.819, 8.44, 12.329], [5.699, 0.966, 10.525], [7.773, 5.94, 9.635], [7.746, 10.481, 5.992], [3.649, 1.097, 5.806], [9.071, 6.394, 5.758], [5.111, 5.068, 10.319], [-0.044, 4.35, 14.562], [9.815, 1.931, 7.491], [0.899, 1.515, 5.391], [6.466, 3.368, 11.699], [9.45, 4.824, 7.821], [9.256, 0.728, 8.43], [8.181, 7.773, 7.919], [7.981, 8.925, 5.552], [5.439, 5.205, 17.322], [0.75, 8.707, 14.879], [8.751, 1.072, 5.275], [8.795, 8.041, 16.099], [7.233, 8.389, 10.312], [1.05, 3.048, 9.8], [3.019, 1.279, 19.8], [6.542, 9.684, 25.003], [8.052, 2.912, 19.69], [8.292, 7.1, 23.904], [4.789, 1.848, 23.902], [1.437, 2.717, 20.04], [4.789, 7.097, 23.905], [9.245, 9.561, 16.554], [6.625, 10.805, 21.418], [8.197, 1.692, 21.81], [4.987, 9.484, 16.11], [8.523, 4.529, 20.89], [1.288, 10.979, 25.372], [4.755, 1.518, 21.793], [10.044, 5.691, 23.425], [3.211, 6.67, 19.226], [10.041, 9.686, 25.004], [1.289, 7.098, 23.908], [10.037, 10.94, 23.42], [7.194, 7.983, 16.647], [0.295, 9.627, 20.086], [3.038, 10.936, 23.418], [10.04, 4.434, 25.006], [6.541, 2.961, 23.614], [1.288, 3.285, 25.429], [6.12, 3.941, 20.398], [7.127, 6.042, 17.553], [6.409, 0.46, 16.397], [3.168, 10.009, 15.819], [8.291, 8.535, 25.431], [7.329, 5.325, 15.44], [4.789, 10.976, 25.374], [4.707, 8.0, 19.743], [10.041, 8.217, 23.614], [8.236, 1.899, 17.963], [8.095, 4.451, 18.244], [8.288, 10.977, 25.378], [3.186, 10.598, 21.341], [8.291, 1.849, 23.903], [3.04, 9.684, 25.002], [1.288, 8.034, 19.398], [1.29, 8.538, 25.432], [1.343, 3.24, 18.162], [6.493, 6.812, 19.455], [6.542, 10.934, 23.418], [3.039, 8.21, 23.616], [4.924, 6.726, 21.624], [0.051, 6.453, 19.445], [9.976, 2.012, 19.989], [4.746, 2.522, 19.863], [10.04, 2.968, 23.611], [9.9, 10.935, 21.238], [5.201, 9.098, 18.184], [6.541, 8.211, 23.615], [8.287, 5.726, 25.375], [10.051, 5.795, 21.244], [8.182, 9.876, 20.665], [8.319, 6.893, 21.816], [4.79, 3.284, 25.428], [3.036, 5.684, 23.422], [6.77, 5.731, 21.192], [3.263, 3.866, 20.035], [6.538, 5.685, 23.42], [3.039, 2.961, 23.614], [4.788, 5.726, 25.378], [3.039, 4.433, 25.005], [8.292, 3.285, 25.431], [1.287, 1.85, 23.9], [1.344, 1.283, 21.746], [4.79, 8.536, 25.428], [6.54, 4.432, 25.003], [1.29, 5.728, 25.385], [0.944, 4.289, 21.156], [7.784, 2.435, 14.686], [1.516, 8.525, 17.563], [8.59, 8.027, 14.478], [2.885, 8.878, 20.409], [7.968, 10.651, 14.515], [8.238, 4.267, 13.563], [-0.092, 8.137, 13.017], [6.086, 9.344, 14.353], [1.622, 6.409, 13.681], [9.331, 6.742, 16.86], [1.205, 6.999, 21.791], [6.29, 7.157, 14.433], [4.609, 2.676, 17.973], [9.744, 6.014, 12.726], [1.843, 5.567, 16.612], [6.336, 2.939, 16.442], [5.146, 7.632, 10.635], [9.286, 9.829, 12.133], [6.499, 1.398, 19.741], [5.116, 9.553, 21.058], [4.28, 3.1, 15.052], [1.061, 10.312, 16.267], [2.877, 5.638, 21.23], [7.589, 10.176, 18.229], [-0.145, 4.592, 16.963], [4.05, 3.947, 12.511], [2.348, 7.405, 15.599], [4.566, 7.536, 15.672], [3.375, 4.621, 17.782]]}, "run_times": ["melt and quench of 2 cells with the learned potential PET-MAD, 64 runs (174 atoms): 2,532 to 4,941 s each on 4 vCPUs (AMD EPYC, Intel Xeon).", "r²SCAN relaxation in VASP, 127 runs (174 atoms): 2,236 to 8,205 s each on 16 vCPUs (AMD EPYC, Intel Xeon).", "HSE06 single point in VASP, 4 runs (174 atoms): 1,864 to 2,504 s each on 16 vCPUs (AMD EPYC, Intel Xeon)."]}